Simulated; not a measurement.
{"formula": "Ca5ZnGa4", "space_group": "P4/mmm", "property": "optical response and colour of a metal", "method": {"name": "r²SCAN", "program": "dft", "known_error": "In our tests on 21 metals, its reflectance near 633 nm missed the measured one by 4 percentage points in the median, but by 19 to 28 in copper, TiN and AuAl₂, and in an earlier test by 38 in VN."}, "notes": ["The spectrum is that of independent particles, without local fields or spin–orbit coupling. The free electrons' damping isn't calculated, but taken as 0.1 eV. The transitions between bands are smeared by 0.1 eV, and their lifetimes, which would smooth peaks and dips, are left out.", "A reflectance is a flat surface's at normal incidence, and the colour is that of its mirror reflection in daylight. They and ε are means over polarisations. The film is free-standing and has that mean ε, and the sunlight is AM1.5G. The sphere is far smaller than the wavelength, and a value for a range is a mean over photon energy.", "The lowest plasmon is taken as the first energy at which ε₁ rises through zero with an ε₂ under 2, or under 5 if that zero is sharp. The strongest peak of energy loss can lie far higher. Over 8 eV ε₁ often grazes zero, so the plasmon can be many eV wide, and another zero could have counted. Its energy hasn't been tested against measurement."], "values": {"unscreened_plasma_energy_of_free_electrons_eV": 5.9, "least_unscreened_plasma_energy_over_polarisations_eV": 5.34, "polarisation_of_plasmon_and_onset": "across c", "lowest_plasmon_eV": 11.42, "interband_onset_eV": null, "reflectance_percent": {"450 nm": 54, "550 nm": 58, "633 nm": 69, "650 nm": 70}, "permittivity_at_633_nm": {"ε1": -10, "ε2": 9.8}, "interband_ε2": {"0.5 eV": 42, "0.75 eV": 23, "1 eV": 16, "1.25 eV": 14, "1.5 eV": 17, "2 eV": 8.9, "3 eV": 7.6, "5 eV": 4.7}, "plasmonic_quality_−ε1/ε2_at_633_nm": 1.0, "colour_CIELAB": {"L*": 82, "a*": 5, "b*": 5, "C*": 8}, "sunlight_absorbed_by_an_opaque_piece_percent": 30, "daylight_through_a_10_nm_film_percent": 40, "width_of_hyperbolic_range_eV": 0.0, "absorption_of_a_small_sphere_in_water_um2_per_um3": {"400 to 700 nm": 27, "700 to 1350 nm": 5.2}, "mean_interband_ε2_from_800_to_2500_nm": 21}, "structure": {"cell": {"a": 3.649, "c": 18.264}, "sites": [["Ca", "1a", 0, 0, 0], ["Ca", "2g", 0, 0, 0.1993], ["Ca", "2g", 0, 0, 0.3991], ["Zn", "1d", 0.5, 0.5, 0.5], ["Ga", "2h", 0.5, 0.5, 0.1], ["Ga", "2h", 0.5, 0.5, 0.299]], "relaxed_in": "r²SCAN", "starting_structure": "a calculated one from the Alexandria database"}, "ground_state": {"method": "r²SCAN", "program": "dft", "energy_above_hull_meV_per_atom": 60, "magnetic_order": "none"}, "notes_on_the_results": {"notes": ["The free electrons' plasma energy is 5.90 eV (6.2 across c and 5.3 along c). The plasmon is given for light polarised across c, where the crystal conducts best. With the transitions between bands, the lowest plasmon lies at 11.42 eV, where that polarisation's ε₁ rises through zero and ε₂, with the free electrons' part, is 0.34.", "For light polarised across c, the ε₂ of the transitions between bands is already over 1 at 0.3 eV, the lowest energy that is looked at, so no onset is given. A clear window, in which it stays under 1 just above the plasmon, is looked for only where the plasmon lies under 5 eV.", "At 633 nm, depending on the polarisation, it reflects 71% across c and 65% along c, a contrast of 6 points.", "The absorption of a small sphere of it in water has no strong, clear peak between 0.5 and 5 eV, but rises to 97 μm² per μm³ by 5 eV. The sphere's plasmon needs ε₁ near −3.5 and a small ε₂."]}, "run_times": {"this_property": ["r²SCAN single point with independent-particle optics (10 atoms, 288 k-points, 155 bands, k·p interpolation between the k-points): 73 s on 4 vCPUs (AMD EPYC)."]}}